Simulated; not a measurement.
{"material": "amorphous SiO₂/largely crystalline HfO₂ with an oxide layer of 50% Ge and 50% Nb", "family": "dipole layers between amorphous silica and largely crystalline hafnia", "design": {"dopant": "Nb", "codopant": "Ge", "share": 50}, "added_cations_1e14_per_cm2": {"Ge": 3.63, "Nb": 3.63}, "method": "Learned potentials made this structure. NEP89 quenched the two films, and PET-MAD relaxed them, and then, with every mass set to 25 u, melted the middle of the stack at 5000 K, held it at 3200 K for 4.5 ps, cooled it to 1400 K in 9 ps and then to 100 K, and relaxed it. r²SCAN at 500 eV (PAW, Γ point, dipole correction) then relaxed it for up to 12 steps, towards 0.12 eV/Å. Atoms tagged 0 stayed where the potentials put them, and those tagged 2 moved as one body. The undoped stacks' and crystalline oxides' values were calculated beforehand in the DFT code, with the same PAW files. A threshold shift is the vacuum step of a blank, which is the same stack with a layer of HfO₂, less this stack's.", "check_against_measurements": "This method missed its check: for six elements, differences between mean shifts were 0.32 V off, where 0.25 was allowed and predicting no change gives 0.44. That supports a large change's direction, and not its size. The other quantities are unchecked. No measured shift was compared for Ge. No measured shift was compared for Nb.", "limits": "There is no silicon channel, gate metal or fixed charge, and the layer was put at the interface by hand. The potentials have no explicit long-range electrostatics. PET-MAD's energies favour large dipoles more than r²SCAN's do, so it probably exaggerates differences between layers. The slab's free faces can set its gap. The melt's height is fixed by an assumed volume for each oxide, which the added thickness mostly repeats.", "note": "This is one small glass. Its step scatters from glass to glass by 0.6 to 1.2 V, depending on the layer, so only the mean of many is a prediction. A state's shares are as the DFT code divides it among the atoms, and another division would give other shares.", "zero_of_the_shifts": "The blank only adds HfO₂ to HfO₂, which should shift nothing, yet its vacuum step lies 0.26 ± 0.05 V from that of the stack with no layer, for an unknown cause. So the zero of these shifts is unsure by about that much, and those from the blank were mostly more negative than the measured ones. This layer's mean shift is negative from the blank and positive from the stack with no layer, so the calculation doesn't show which way it moves a threshold.", "threshold_shift_of_all_cells_V": {"mean": -0.135, "standard_error": 0.064, "cells": 125, "mean_from_the_stack_with_no_layer": 0.124}, "r2SCAN": {"vacuum_step_hafnia_less_silica_eV": -1.977, "slab_gap_eV": 3.358, "highest_filled_state_shares": {"O": 0.95, "Si": 0.01, "Hf": 0.01, "Nb": 0.02, "Ge": 0.01}, "lowest_empty_state_shares": {"O": 0.33, "Si": 0.0, "Hf": 0.07, "Nb": 0.6, "Ge": 0.0}, "threshold_shift_V": 0.36, "largest_force_left_eV_per_angstrom": 0.119, "dopants": {"Ge": {"effective_coordination_number": 3.98, "oxygen_bond_angstrom": 1.758, "share_of_its_oxygens_on_Si": 0.29, "share_of_its_oxygens_on_Hf": 0.21}, "Nb": {"effective_coordination_number": 4.57, "oxygen_bond_angstrom": 1.914, "share_of_its_oxygens_on_Si": 0.05, "share_of_its_oxygens_on_Hf": 0.63}}, "Si_O_Si_bridges": 45, "oxygens_on_one_Si": 6, "O_O_bonds": 0}, "structure_from_the_learned_potentials": {"cell_angstrom": [10.5, 10.5, 29.0], "elements": "O O O O Si O Si O O O O O Si O O Si Si Si O Si Si O O O Si O Si O O Si O O O Si O O O O O Si Si O O Si O O O O O Si Si O O O O O O Si Si O Si O O O Si Si O O Si O O Si O O Hf Hf O O O O O O O O O Hf Hf O Hf O Hf Hf Hf Hf O O Hf O Hf O O O O O O O O Hf Hf O Hf Hf Hf O O O Hf O O O O O O Hf O Hf O O O O O O Hf Hf O O O Hf O O O O Hf Hf O O O O O O O O Nb Nb O Ge O O Nb O O Ge Ge O O Ge O O Nb O", "tags": "10110000110111101011100100001110110111110001000101110100000011100101001011211212112221121211122221221211121222221122222121121111121221211112221211111111111111111111111111", "positions_angstrom": [[3.343, 8.394, 9.919], [8.443, 6.073, 7.577], [5.472, 5.652, 12.963], [5.01, 9.913, 11.329], [9.724, 2.888, 8.059], [2.887, 0.908, 7.763], [4.263, 3.494, 6.731], [10.034, 6.24, 5.567], [0.263, 9.767, 9.885], [0.788, 1.514, 11.022], [4.219, 4.968, 6.064], [9.986, 6.776, 9.737], [3.739, 1.72, 8.9], [4.378, 6.042, 10.569], [0.016, 4.798, 11.33], [7.697, 0.242, 5.588], [2.26, 1.285, 11.604], [8.454, 5.959, 5.944], [6.539, 1.593, 11.009], [0.584, 6.249, 10.834], [4.124, 6.138, 12.199], [3.634, 6.554, 7.926], [2.22, 6.694, 5.761], [8.926, 0.636, 11.417], [1.938, 1.7, 6.677], [7.77, 4.581, 5.354], [6.352, 8.117, 5.848], [4.83, 7.526, 5.704], [8.09, 5.191, 10.236], [5.875, 0.302, 10.294], [8.439, 3.286, 11.974], [3.028, 2.708, 5.975], [8.901, 8.699, 8.502], [9.066, 5.647, 9.001], [8.655, 2.882, 6.871], [9.419, 1.729, 9.178], [3.755, 7.745, 12.413], [2.885, 5.166, 12.753], [3.232, 1.834, 10.426], [7.862, 1.756, 11.917], [7.491, 9.409, 8.231], [9.236, 10.458, 5.145], [0.541, 7.594, 7.662], [10.095, 0.736, 10.301], [6.641, 9.567, 5.116], [3.904, 3.24, 8.323], [10.012, 4.357, 8.693], [6.954, 9.791, 9.679], [6.643, 8.289, 7.431], [3.365, 6.794, 9.522], [8.894, 4.795, 11.632], [2.552, 10.188, 11.872], [7.672, 0.173, 7.222], [0.486, 7.267, 12.087], [0.144, 10.117, 7.43], [0.609, 8.67, 5.261], [5.844, 3.1, 6.56], [0.024, 8.908, 8.51], [0.727, 7.261, 6.062], [7.322, 1.73, 5.036], [9.862, 7.122, 13.285], [2.33, 2.219, 12.925], [1.942, 6.181, 10.001], [1.306, 0.767, 5.504], [0.179, 10.134, 5.799], [3.64, 9.047, 11.413], [0.671, 2.4, 7.477], [8.775, 5.97, 12.774], [3.73, 6.478, 6.328], [7.495, 7.1, 5.302], [5.098, 0.867, 8.997], [7.357, 3.101, 5.942], [7.597, 8.912, 20.217], [10.218, 1.916, 20.227], [7.406, 7.062, 23.536], [1.129, 3.43, 19.737], [10.207, 7.2, 18.382], [8.554, 1.812, 23.964], [2.629, 3.511, 18.216], [8.88, 3.563, 22.151], [7.446, 5.502, 19.981], [10.3, 8.792, 20.331], [3.303, 5.308, 23.961], [0.906, 3.559, 21.958], [0.867, 8.811, 23.916], [1.299, 10.474, 19.779], [8.967, 1.68, 18.479], [8.555, 8.81, 23.964], [6.524, 3.583, 19.875], [6.154, 3.564, 21.951], [3.352, 8.609, 17.828], [3.863, 1.819, 18.559], [1.16, 6.905, 19.851], [7.406, 3.562, 23.537], [3.309, 8.815, 23.96], [6.113, 8.813, 23.905], [4.745, 8.814, 22.43], [8.296, 3.569, 18.752], [9.997, 8.812, 22.442], [3.308, 1.812, 23.96], [5.079, 8.856, 20.347], [3.625, 3.562, 22.143], [2.311, 6.648, 18.024], [2.277, 8.628, 19.688], [2.722, 0.082, 18.212], [3.63, 7.062, 22.151], [1.927, 3.906, 15.285], [4.745, 1.814, 22.43], [7.409, 0.061, 23.537], [0.864, 1.813, 23.918], [9.997, 1.813, 22.443], [2.159, 3.56, 23.541], [9.055, 8.889, 18.671], [2.302, 1.774, 20.028], [8.878, 7.065, 22.146], [6.109, 5.313, 23.908], [2.159, 7.062, 23.541], [6.156, 7.06, 21.949], [0.908, 7.065, 21.957], [4.986, 5.357, 20.325], [3.629, 0.065, 22.144], [2.315, 5.199, 20.134], [4.421, 3.328, 14.223], [2.164, 0.062, 23.542], [5.158, 8.901, 16.707], [6.216, 7.163, 19.869], [7.668, 1.872, 16.724], [9.548, 8.652, 16.437], [7.49, 1.614, 20.001], [0.861, 5.316, 23.909], [7.58, 5.354, 16.874], [8.551, 5.315, 23.96], [4.742, 5.312, 22.432], [3.742, 5.178, 18.688], [6.113, 1.815, 23.904], [5.078, 5.638, 15.742], [10.27, 5.204, 20.103], [8.803, 5.507, 18.442], [5.166, 3.606, 18.413], [8.882, 0.062, 22.151], [0.907, 0.061, 21.961], [6.156, 0.061, 21.951], [0.618, 7.247, 16.432], [9.993, 5.315, 22.436], [0.042, 5.247, 17.001], [7.083, 3.777, 14.64], [9.209, 8.596, 13.556], [4.906, 6.914, 18.262], [4.776, 1.344, 16.531], [7.173, 10.064, 15.281], [9.494, 0.647, 14.992], [0.179, 2.755, 17.737], [8.24, 2.234, 14.982], [6.065, 0.082, 16.714], [7.659, 10.368, 18.158], [0.467, 3.727, 16.245], [5.006, 1.854, 20.326], [7.237, 7.506, 15.176], [6.458, 10.457, 19.99], [10.275, 0.025, 18.432], [5.258, 0.154, 18.59], [8.853, 9.513, 15.007], [2.791, 3.681, 13.749], [2.113, 8.516, 16.342], [7.461, 1.438, 13.434], [5.591, 4.605, 14.391], [9.767, 3.314, 15.045], [7.562, 7.424, 18.236], [6.432, 6.789, 16.521], [0.162, 6.689, 14.621]]}, "structure_after_r2SCAN": {"cell_angstrom": [10.5, 10.5, 29.0], "elements": "O O O O Si O Si O O O O O Si O O Si Si Si O Si Si O O O Si O Si O O Si O O O Si O O O O O Si Si O O Si O O O O O Si Si O O O O O O Si Si O Si O O O Si Si O O Si O O Si O O Hf Hf O O O O O O O O O Hf Hf O Hf O Hf Hf Hf Hf O O Hf O Hf O O O O O O O O Hf Hf O Hf Hf Hf O O O Hf O O O O O O Hf O Hf O O O O O O Hf Hf O O O Hf O O O O Hf Hf O O O O O O O O Nb Nb O Ge O O Nb O O Ge Ge O O Ge O O Nb O", "tags": "10110000110111101011100100001110110111110001000101110100000011100101001011211212112221121211122221221211121222221122222121121111121221211112221211111111111111111111111111", "positions_angstrom": [[3.283, 8.332, 9.95], [8.443, 6.073, 7.577], [5.616, 5.664, 12.926], [4.992, 9.882, 11.292], [9.724, 2.888, 8.059], [2.887, 0.908, 7.763], [4.263, 3.494, 6.731], [10.034, 6.24, 5.567], [0.292, 9.765, 9.878], [0.782, 1.484, 11.094], [4.219, 4.968, 6.064], [10.028, 6.74, 9.74], [3.741, 1.717, 8.892], [4.456, 6.045, 10.545], [0.06, 4.704, 11.276], [7.697, 0.242, 5.588], [2.274, 1.23, 11.61], [8.454, 5.959, 5.944], [6.519, 1.559, 11.056], [0.652, 6.139, 10.771], [4.247, 6.127, 12.175], [3.634, 6.554, 7.926], [2.22, 6.694, 5.761], [8.922, 0.589, 11.391], [1.938, 1.7, 6.677], [7.77, 4.581, 5.354], [6.352, 8.117, 5.848], [4.83, 7.526, 5.704], [8.112, 5.178, 10.244], [5.866, 0.291, 10.288], [8.466, 3.242, 11.959], [3.028, 2.708, 5.975], [8.9, 8.699, 8.524], [9.069, 5.645, 8.997], [8.655, 2.882, 6.871], [9.446, 1.736, 9.196], [3.837, 7.715, 12.425], [3.042, 5.119, 12.723], [3.209, 1.784, 10.408], [7.878, 1.712, 11.906], [7.491, 9.409, 8.231], [9.236, 10.458, 5.145], [0.541, 7.594, 7.662], [10.115, 0.723, 10.306], [6.641, 9.567, 5.116], [3.904, 3.24, 8.323], [10.012, 4.357, 8.693], [6.952, 9.792, 9.676], [6.643, 8.289, 7.431], [3.388, 6.745, 9.517], [8.948, 4.745, 11.608], [2.554, 10.136, 11.888], [7.672, 0.173, 7.222], [0.652, 7.151, 12.028], [0.144, 10.117, 7.43], [0.609, 8.67, 5.261], [5.844, 3.1, 6.56], [0.024, 8.908, 8.51], [0.727, 7.261, 6.062], [7.322, 1.73, 5.036], [10.035, 7.038, 13.227], [2.445, 2.156, 12.928], [2.0, 6.023, 9.935], [1.306, 0.767, 5.504], [0.179, 10.134, 5.799], [3.637, 9.001, 11.418], [0.671, 2.4, 7.477], [8.901, 5.92, 12.757], [3.73, 6.478, 6.328], [7.495, 7.1, 5.302], [5.114, 0.89, 8.993], [7.357, 3.101, 5.942], [7.916, 8.854, 20.097], [10.555, 1.835, 20.104], [7.752, 6.983, 23.411], [1.451, 3.36, 19.622], [10.504, 7.137, 18.264], [8.9, 1.733, 23.839], [2.938, 3.43, 18.108], [9.226, 3.484, 22.026], [7.773, 5.442, 19.871], [10.622, 8.716, 20.205], [3.65, 5.229, 23.836], [1.252, 3.48, 21.833], [1.213, 8.732, 23.791], [1.603, 10.413, 19.65], [9.269, 1.614, 18.351], [8.901, 8.731, 23.839], [6.846, 3.522, 19.751], [6.501, 3.485, 21.826], [3.633, 8.53, 17.692], [4.168, 1.737, 18.439], [1.477, 6.828, 19.722], [7.752, 3.483, 23.412], [3.656, 8.736, 23.835], [6.46, 8.734, 23.78], [5.092, 8.735, 22.306], [8.615, 3.505, 18.644], [10.344, 8.733, 22.317], [3.655, 1.733, 23.835], [5.41, 8.783, 20.229], [3.972, 3.483, 22.018], [2.606, 6.566, 17.898], [2.586, 8.554, 19.556], [3.01, 0.009, 18.087], [3.976, 6.984, 22.026], [2.226, 3.867, 15.246], [5.091, 1.735, 22.305], [7.755, -0.018, 23.412], [1.211, 1.734, 23.794], [10.343, 1.734, 22.318], [2.505, 3.482, 23.416], [9.36, 8.823, 18.55], [2.632, 1.7, 19.91], [9.224, 6.986, 22.02], [6.455, 5.234, 23.783], [2.505, 6.983, 23.416], [6.502, 6.982, 21.824], [1.254, 6.986, 21.832], [5.318, 5.266, 20.19], [3.975, -0.014, 22.019], [2.65, 5.132, 20.014], [4.659, 3.256, 14.073], [2.51, -0.018, 23.417], [5.438, 8.797, 16.583], [6.528, 7.089, 19.744], [7.966, 1.831, 16.613], [9.846, 8.605, 16.323], [7.819, 1.54, 19.886], [1.208, 5.237, 23.784], [7.859, 5.274, 16.785], [8.898, 5.236, 23.835], [5.089, 5.232, 22.308], [4.056, 5.097, 18.551], [6.459, 1.736, 23.779], [5.295, 5.524, 15.726], [10.604, 5.132, 19.983], [9.101, 5.443, 18.316], [5.487, 3.515, 18.296], [9.228, -0.017, 22.026], [1.254, -0.018, 21.836], [6.503, -0.018, 21.826], [0.9, 7.17, 16.318], [10.339, 5.236, 22.311], [0.321, 5.168, 16.916], [7.307, 3.786, 14.56], [9.448, 8.54, 13.478], [5.189, 6.855, 18.169], [5.084, 1.254, 16.404], [7.475, 9.922, 15.21], [9.751, 0.646, 14.853], [0.483, 2.666, 17.608], [8.478, 2.258, 14.881], [6.35, -0.026, 16.593], [7.944, 10.3, 18.033], [0.738, 3.66, 16.137], [5.345, 1.759, 20.195], [7.439, 7.33, 15.002], [6.769, 10.394, 19.855], [10.566, -0.041, 18.318], [5.531, 0.041, 18.471], [9.174, 9.504, 14.904], [3.006, 3.615, 13.675], [2.392, 8.442, 16.215], [7.562, 1.396, 13.452], [5.785, 4.566, 14.309], [10.05, 3.292, 14.913], [7.848, 7.37, 18.106], [6.695, 6.704, 16.413], [0.355, 6.594, 14.548]]}, "run_times": ["melt and quench of 2 cells with the learned potential PET-MAD, 64 runs (170 atoms): 2,487 to 5,472 s each on 4 vCPUs (AMD EPYC, Intel Xeon).", "r²SCAN relaxation, 128 runs (170 atoms): 121 to 1,749 s each on 16 vCPUs (AMD EPYC, Intel Xeon).", "HSE06 single point, 4 runs (170 atoms): 461 to 986 s each on 16 vCPUs (AMD EPYC, Intel Xeon)."]}